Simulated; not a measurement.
{"formula": "GeVO4", "space_group": "Cmmm", "property": "lattice thermal conductivity", "of": {"temperature_K": 600}, "method": {"name": "the phonons' Boltzmann equation with three-phonon, four-phonon and isotope scattering but none by spins, and wave-like tunnelling between branches, on forces from r²SCAN+U", "program": "The DFT code, phono3py 4.13 and FourPhonon 1.3, with our own scripts for the force constants", "known_error": "In our test of r²SCAN near 300 K on 44 crystals that are bonded in three dimensions, it lay typically 13% above single crystals' measured values and 50% above polycrystals', and one in ten was off by a factor of 2. None of those was a metal or a magnet, or held hydrogen."}, "notes": ["The crystal is taken as perfectly ordered, and any mixing of its elements on one kind of site, as in a solid solution, would usually lower the conductivity, and greatly if their masses differ widely.", "The conductivity is a mean over directions, for the perfect lattice as it is at 0 K, whether or not that survives to this temperature.", "The force constants were fitted to the forces in 76 randomly displaced supercells, with Born charges found by perturbation theory with PBEsol+U, on the crystal as relaxed in that, with a U of 2.4 eV on V.", "The forces are those of the antiferromagnetic state that was calculated, at 0 K. Heat that the spins carry is left out, and so is their scattering of phonons. That scattering would lower the lattice's part, above all where the spins are disordered. In our test at 300 K, MnF₂, MnO and MnTe, and NiO and Fe₂O₃ with a U, came out at 0.7 to 1.4 times their measured conductivities, but Cr₂O₃ at 3.4 times.", "The strongest bonds set the cubic forces' share, which says little of a loosely held atom.", "The carriers' medians are weighted by the heat that each mode carries, and that of the free path needn't be the product of the other two. These medians follow whichever modes still carry the heat, so more scattering can raise them.", "Branches are counted from the lowest at each wavevector.", "The phonons' mesh has 1,666 wavevectors, and a listed mode's share of the heat is that of all its equivalent wavevectors together. The modes nearest Γ also stand for the longer waves that the mesh misses, so their shares, and those of the lowest frequencies, depend on the mesh.", "Tunnelling between branches is in the conductivity, and is left out of the shares of the heat and of the medians.", "The grains' walls are taken to scatter every phonon. The values by axis within one grain have the bulk crystal's tunnelling.", "An element's sites are numbered in the order in which the structure lists them.", "The heat capacity and the diffusivity too are the vibrations' alone.", "Wavevectors q are in the reciprocal axes of the conventional cell.", "The remaining notes are on the crystal's structure and ground state.", "r²SCAN+U can choose the wrong magnetic order, or give one to a crystal that really has none.", "A U can give moments to a compound with one d electron that really has none, as it does the metal SrVO₃, and VO₂, whose ions really pair."], "structure": {"cell": {"a": 6.269, "b": 6.276, "c": 2.913}, "sites": [["Ge", "2a", 0, 0, 0], ["V", "2c", 0.5, 0, 0.5], ["O", "4g", 0.2986, 0, 0], ["O", "4j", 0, 0.1958, 0.5]], "relaxed_in": "r²SCAN+U (U = 1 eV on V)", "starting_structure": "a calculated one from the Open Quantum Materials Database"}, "values": {"conductivity_W_per_m_K": 13, "conductivity_by_axis_W_per_m_K": {"a": 10, "b": 12, "c": 16}, "isotopically_pure_conductivity_W_per_m_K": 13, "conductivity_in_100_nm_grains_W_per_m_K": 9.6, "conductivity_by_axis_within_one_100_nm_grain_W_per_m_K": {"a": 7.3, "b": 9.2, "c": 12}, "frequency_below_which_heat_is_carried_in_100_nm_grains_cm-1": {"50%": 179, "90%": 380}, "percent_of_heat_by_the_lowest_three_branches_in_100_nm_grains": 60, "lattice_thermal_diffusivity_mm2_per_s": 3.2, "isochoric_heat_capacity_MJ_per_m3_K": 3.92, "heat_carriers": {"median_free_path_nm": 13, "median_speed_km_per_s": 4.7, "median_lifetime_ps": 2.5, "percent_of_heat_capacity_that_carries_half_the_heat": 1.7}, "frequency_below_which_heat_is_carried_cm-1": {"50%": 138, "90%": 353}, "percent_of_heat_by_frequency_cm-1": {"0 to 50": 14, "50 to 100": 21, "100 to 150": 20, "150 to 200": 12, "200 to 250": 11, "250 to 300": 8, "300 to 350": 5, "350 to 400": 4, "400 to 450": 2, "over 450": 4}, "percent_of_heat_by_branch": {"1": 25, "2": 21, "3": 23, "4": 8, "5": 7, "6": 4, "7 to 18": 12}, "modes_that_carry_the_most_heat": [{"branch": 2, "at": "q = (0, 0, 1/17)", "equivalent_wavevectors": 2, "frequency_cm-1": 39, "speed_km_per_s": 5.7, "lifetime_ps": 73, "percent_of_heat": 2.8}, {"branch": 3, "at": "q = (0, 0, 1/17)", "equivalent_wavevectors": 2, "frequency_cm-1": 63, "speed_km_per_s": 9.3, "lifetime_ps": 25, "percent_of_heat": 2.5}, {"branch": 1, "at": "q = (0, 1/7, 1/17)", "equivalent_wavevectors": 4, "frequency_cm-1": 48, "speed_km_per_s": 5.0, "lifetime_ps": 43, "percent_of_heat": 2.5}, {"branch": 1, "at": "q = (0, 1/7, 0)", "equivalent_wavevectors": 2, "frequency_cm-1": 28, "speed_km_per_s": 3.6, "lifetime_ps": 130, "percent_of_heat": 2.4}, {"branch": 2, "at": "q = (1/7, 0, 0)", "equivalent_wavevectors": 2, "frequency_cm-1": 43, "speed_km_per_s": 5.5, "lifetime_ps": 51, "percent_of_heat": 2.2}, {"branch": 3, "at": "q = (1/7, 1/7, 1/17)", "equivalent_wavevectors": 8, "frequency_cm-1": 112, "speed_km_per_s": 8.7, "lifetime_ps": 6.6, "percent_of_heat": 2.0}, {"branch": 3, "at": "q = (1/7, 0, 1/17)", "equivalent_wavevectors": 4, "frequency_cm-1": 100, "speed_km_per_s": 9.4, "lifetime_ps": 8.9, "percent_of_heat": 1.8}, {"branch": 3, "at": "q = (1/7, 0, 0)", "equivalent_wavevectors": 2, "frequency_cm-1": 74, "speed_km_per_s": 9.6, "lifetime_ps": 11, "percent_of_heat": 1.4}], "heat_capacity_weighted_anharmonic_linewidth_percent_of_frequency": 3.1, "cubic_forces_at_classical_thermal_displacements_percent_of_harmonic": 17, "four_phonon_percent_of_heat_carrying_phonons_scattering": 8, "tunnelling_percent_of_conductivity": 5}, "ground_state": {"method": "r²SCAN+U", "program": "dft", "energy_above_hull_meV_per_atom": 6, "magnetic_order": "antiferromagnetic"}, "notes_on_the_results": {"notes": ["The conductivity would be 8% higher without four-phonon scattering, and unchanged in the relaxation-time approximation.", "Our own correction for the longest sound waves, which phono3py's mesh samples poorly, gives 11% of the conductivity.", "Tunnelling isn't calculated again for the mean values without four-phonon scattering, with one isotope of each element and in grains, but is held at 0.69 W/(m K).", "By the fitted force constants, the lowest optical mode at Γ is 164 cm⁻¹, with 100% of its kinetic energy on O (52% on O1 and 48% on O2); and the lowest mode of the waves that double the cell, at the zone-boundary point q = (1, 0, 0), is 90 cm⁻¹, moving the atoms mostly along b, with 52% of its kinetic energy on Ge and 43% on V.", "A separate calculation of its harmonic spectrum, by frozen waves, found no imaginary mode at its own wavevectors."]}, "run_times": {"this_property": ["Drawing of randomly displaced supercells: 2 s on 4 vCPUs (AMD EPYC).", "r²SCAN+U single point, 80 runs (spin-polarised): from 14 s (36 atoms, 12 k-points) to 91 s (60 atoms, 36 k-points) on 16 vCPUs (AMD EPYC), summing to 40 min.", "PBEsol+U single point, 5 runs (12 atoms, spin-polarised): from 5 s (72 k-points) to 12 s (7×7×7 k-mesh) on 4 vCPUs (AMD EPYC), summing to 38 s.", "PBEsol+U search for the lowest filling of the orbitals, 2 runs (12 atoms, 3×3×3 k-mesh, spin-polarised, light settings): 3 to 16 s each on 4 vCPUs (AMD EPYC).", "PBEsol+U relaxation (12 atoms, 72 k-points, spin-polarised, 5 steps): 13 s on 4 vCPUs (AMD EPYC).", "PBEsol+U single point with band energies (12 atoms, 7×7×7 k-mesh, bands at 109 k-points, spin-polarised): 9 s on 16 vCPUs (AMD EPYC).", "PBEsol+U single point with band energies (12 atoms, 7×7×7 k-mesh, bands at 54 k-points, spin-polarised): 18 s on 4 vCPUs (AMD EPYC).", "PBEsol+U DFPT permittivity and Born charges with their ground state (12 atoms, 192 k-points, 384-point k-mesh for the field's response in a reduced basis, 640-point k-mesh for the sum of the electric susceptibility, spin-polarised): 3.4 min on 16 vCPUs (AMD EPYC).", "phono3py and FourPhonon, phonon Boltzmann transport with three-phonon scattering and randomly sampled four-phonon processes, after a fit of force constants to given forces (6 atoms, 1,666 three-phonon q-points): 3.4 min on 16 vCPUs (AMD EPYC).", "Together these used 13 vCPU-hours."]}}